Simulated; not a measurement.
{"formula": "Ta2NiRh2", "space_group": "Cmc2_1", "property": "orbital make-up of the electronic states", "method": {"name": "r²SCAN, with Löwdin's projections of the states", "program": "our DFT code", "known_error": "In our tests on 61 crystals, our DFT code and VASP agreed within 0.05 eV on a centre and 1 point on a share nine times in ten, but another choice of orbitals often changes a share by 10 to 60% of itself, and typically moves a centre by 0.1 eV, or by 0.3 for an early metal's d and 0.7 for a metal's p."}, "notes": ["Our DFT code projects the states on free atoms' orbitals, made orthogonal by Löwdin's method, and our own script averages over energy, so counts and shares are approximate.", "A shell's centre is the mean energy of the middle 80% of its filled states, over all its element's atoms, and its marks are the means around their 10% and 90% points. Its count includes its share of the bonds, so a formally empty shell has one too.", "Energies are from the Fermi level, and states are counted down to −12 eV, or −17 for Ta 5d. A shell may have gaps between its marks, so its centre is a mean and needn't be a level. Weight in a distant band can pull a mark far out, and the centre too.", "Densities of states are of both spins, and are converged to about 5%, except beside narrow peaks and in dips. Those at the Fermi level are averaged over about 0.1 eV, so beside a steep edge they take in its tail.", "The rest of the states lies in shells that aren't named, such as most elements' outer s, or in no orbital, as between the atoms. Most metals' empty p shells aren't projected on, so their neighbours' counts and shares take in part of that weight.", "These states are calculated without spin–orbit coupling, which would split Ta 5d."], "structure": {"cell": {"a": 4.598, "b": 14.129, "c": 4.615}, "sites": [["Ta", "4a", 0, 0.1375, 0], ["Ta", "4a", 0, 0.3619, 0.0103], ["Ni", "4a", 0, 0.0456, 0.4845], ["Rh", "4a", 0, 0.2369, 0.5062], ["Rh", "4a", 0, 0.4439, 0.5162]], "relaxed_in": "r²SCAN", "starting_structure": "a calculated one from the Alexandria database"}, "values": {"filled_shells": {"Ta 5d": {"electrons_per_atom": 3.8, "centre_eV": -3.33, "lower_mark_eV": -5.5, "upper_mark_eV": -0.8}, "Ni 3d": {"electrons_per_atom": 8.8, "centre_eV": -2.09, "lower_mark_eV": -3.9, "upper_mark_eV": -1.1}, "Rh 4d": {"electrons_per_atom": 8.2, "centre_eV": -3.57, "lower_mark_eV": -5.3, "upper_mark_eV": -1.4}}, "states_at_the_fermi_level_per_eV_per_atom": 0.44, "mean_states_per_eV_per_atom_in_ranges_from_the_fermi_level": {"−1.5 to 0 eV": 0.91, "−0.3 to 0 eV": 0.52, "0 to 0.3 eV": 0.66, "0 to 1.5 eV": 0.83}, "shares_at_the_fermi_level_percent": {"Ta 5d": 44, "Rh 4d": 27, "Ni 3d": 10, "the rest": 18}, "states_at_the_fermi_level_per_eV_per_atom_of_its_element": {"Ta 5d": 0.48, "Ni 3d": 0.23, "Rh 4d": 0.3}}, "ground_state": {"method": "r²SCAN", "program": "our DFT code", "energy_above_hull_meV_per_atom": 66, "magnetic_order": "none"}, "notes_on_the_results": {"notes": ["Within 1.5 eV of the Fermi level the density of states, per eV and atom and averaged over about 0.1 eV, is highest (1.98) at −1.35 eV. Within 1.5 eV of the Fermi level it is lowest (0.44) at the Fermi level."]}, "run_times": {"this_property": ["Our DFT code, r²SCAN single point with density of states (10 atoms, 8×8×8 k-mesh, 3,150-point k-mesh for the density of states): 80 s on 16 vCPUs (AMD EPYC)."]}}